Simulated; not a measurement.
{"material": "amorphous SiO₂/largely crystalline HfO₂ with an oxide layer of 50% La and 50% Zr", "family": "dipole layers between amorphous silica and largely crystalline hafnia", "design": {"dopant": "Zr", "codopant": "La", "share": 50}, "added_cations_1e14_per_cm2": {"La": 3.63, "Zr": 3.63}, "method": "Learned potentials made this structure. NEP89 quenched the two films, and PET-MAD relaxed them, and then, with every mass set to 25 u, melted the middle of the stack at 5000 K, held it at 3200 K for 4.5 ps, cooled it to 1400 K in 9 ps and then to 100 K, and relaxed it. r²SCAN at 500 eV (PAW, Γ point, dipole correction) then relaxed it for up to 12 steps, towards 0.12 eV/Å. Atoms tagged 0 stayed where the potentials put them, and those tagged 2 moved as one body. The undoped stacks' and crystalline oxides' values were calculated beforehand in the DFT code, with the same PAW files. A threshold shift is the vacuum step of a blank, which is the same stack with a layer of HfO₂, less this stack's.", "check_against_measurements": "This method missed its check: for six elements, differences between mean shifts were 0.32 V off, where 0.25 was allowed and predicting no change gives 0.44. That supports a large change's direction, and not its size. The other quantities are unchecked. No measured shift was compared for Zr.", "limits": "There is no silicon channel, gate metal or fixed charge, and the layer was put at the interface by hand. The potentials have no explicit long-range electrostatics. PET-MAD's energies favour large dipoles more than r²SCAN's do, so it probably exaggerates differences between layers. The slab's free faces can set its gap. The melt's height is fixed by an assumed volume for each oxide, which the added thickness mostly repeats.", "note": "This is one small glass. Its step scatters from glass to glass by 0.6 to 1.2 V, depending on the layer, so only the mean of many is a prediction. A state's shares are as the DFT code divides it among the atoms, and another division would give other shares.", "zero_of_the_shifts": "The blank only adds HfO₂ to HfO₂, which should shift nothing, yet its vacuum step lies 0.26 ± 0.05 V from that of the stack with no layer, for an unknown cause. So the zero of these shifts is unsure by about that much, and those from the blank were mostly more negative than the measured ones.", "threshold_shift_of_all_cells_V": {"mean": -0.437, "standard_error": 0.067, "cells": 128, "mean_from_the_stack_with_no_layer": -0.173}, "r2SCAN": {"vacuum_step_hafnia_less_silica_eV": -0.411, "slab_gap_eV": 4.062, "highest_filled_state_shares": {"O": 0.95, "Si": 0.0, "Hf": 0.05, "La": 0.0, "Zr": 0.0}, "lowest_empty_state_shares": {"O": 0.31, "Si": 0.02, "Hf": 0.04, "La": 0.07, "Zr": 0.56}, "threshold_shift_V": -0.505, "largest_force_left_eV_per_angstrom": 0.102, "dopants": {"La": {"effective_coordination_number": 5.16, "oxygen_bond_angstrom": 2.419, "share_of_its_oxygens_on_Si": 0.48, "share_of_its_oxygens_on_Hf": 0.43}, "Zr": {"effective_coordination_number": 5.23, "oxygen_bond_angstrom": 2.078, "share_of_its_oxygens_on_Si": 0.32, "share_of_its_oxygens_on_Hf": 0.47}}, "Si_O_Si_bridges": 43, "oxygens_on_one_Si": 10, "O_O_bonds": 0}, "structure_from_the_learned_potentials": {"cell_angstrom": [10.5, 10.5, 30.0], "elements": "O O O O O O O O O O Si O O Si O Si O Si Si Si O O Si O Si Si O O O O O O O O O Si Si Si Si O O O O Si Si Si Si O O O O O O Si O Si Si Si O Si Si O O O Si O O O O O O O O O Hf O O Hf O O O O Hf Hf O Hf Hf O O O O O O O Hf Hf Hf O O O Hf O O O O Hf O O O O O Hf Hf O O O O Hf O O O Hf Hf O O Hf Hf O O O Hf O Hf O O Hf Hf O Hf O Hf O O O La La O O O O O La La Zr O O O O O Zr Zr O O O O Zr", "tags": "1111110101100110011011001100011111101000000011001010110101000101010000002122121222221111211211111221122111122212122222112121221122222111112122111111111111111111111111", "positions_angstrom": [[3.006, 2.777, 11.088], [5.268, 8.907, 13.359], [9.5, 9.821, 11.035], [1.307, 0.544, 10.303], [9.902, 4.954, 11.195], [9.952, 4.068, 13.623], [4.453, 9.65, 7.01], [6.279, 9.875, 15.515], [8.537, 1.467, 6.561], [0.586, 7.804, 11.888], [3.209, 4.37, 11.477], [7.376, 3.233, 5.248], [0.946, 4.693, 7.25], [5.427, 4.786, 13.729], [6.07, 0.194, 10.903], [6.876, 3.673, 9.172], [5.668, 2.308, 6.773], [4.907, 9.318, 14.951], [1.584, 2.142, 10.547], [7.638, 4.477, 6.289], [7.488, 4.783, 10.203], [7.002, 2.145, 9.63], [7.037, 1.801, 6.034], [3.736, 7.984, 9.069], [1.691, 7.878, 13.075], [10.43, 10.3, 9.769], [4.227, 7.091, 6.662], [0.634, 2.072, 6.842], [2.06, 8.692, 7.144], [8.705, 7.197, 10.79], [4.357, 4.284, 12.601], [3.674, 5.498, 10.344], [1.478, 1.127, 14.937], [0.449, 2.59, 11.623], [8.724, 8.526, 13.074], [10.15, 5.696, 7.274], [9.514, 8.281, 11.696], [1.544, 3.213, 7.58], [5.978, 0.838, 9.421], [6.539, 0.26, 5.657], [0.088, 8.867, 8.976], [5.784, 6.479, 8.639], [7.687, 3.846, 7.787], [4.573, 2.698, 7.899], [4.876, 7.5, 12.627], [4.593, 6.766, 9.754], [0.469, 8.68, 7.394], [9.09, 5.178, 6.149], [5.244, 7.461, 11.074], [5.279, 3.87, 8.814], [3.247, 7.259, 12.871], [10.352, 9.984, 6.618], [1.756, 9.333, 16.17], [2.174, 10.182, 14.872], [9.738, 0.863, 8.749], [0.262, 4.096, 12.237], [5.798, 6.813, 7.032], [8.866, 5.677, 10.226], [4.536, 1.378, 8.855], [9.944, 0.983, 7.148], [3.575, 8.362, 7.48], [5.746, 6.355, 13.373], [6.461, 5.6, 6.203], [4.852, 1.132, 19.654], [6.073, 9.755, 6.873], [3.806, 0.045, 14.843], [9.519, 5.755, 8.767], [6.605, 8.215, 6.721], [3.15, 3.108, 7.239], [6.627, 10.364, 8.289], [1.504, 2.949, 9.167], [10.481, 7.232, 6.877], [4.726, 1.345, 22.934], [8.367, 5.365, 18.872], [1.224, 8.066, 24.324], [1.221, 9.32, 22.741], [8.359, 1.414, 14.337], [6.473, 5.481, 23.223], [4.518, 4.886, 15.098], [1.226, 6.594, 22.936], [6.472, 4.106, 24.694], [8.22, 9.322, 22.741], [9.973, 5.483, 23.224], [4.726, 2.814, 24.325], [8.28, 8.235, 18.861], [1.27, 4.112, 20.678], [8.872, 1.148, 19.892], [9.951, 5.388, 21.049], [8.223, 6.597, 22.934], [6.521, 5.293, 21.123], [7.764, 0.63, 18.035], [1.227, 4.068, 22.744], [7.012, 10.328, 20.709], [2.906, 10.226, 21.068], [6.965, 5.362, 17.414], [1.011, 9.563, 20.275], [3.031, 1.56, 18.803], [2.975, 1.667, 24.751], [2.973, 4.108, 24.702], [5.339, 5.587, 18.6], [8.227, 4.263, 20.598], [9.969, 1.668, 24.751], [2.975, 6.918, 24.752], [6.057, 7.872, 20.764], [4.401, 1.914, 17.272], [7.955, 8.531, 20.83], [2.974, 5.335, 21.031], [6.473, 9.358, 24.699], [8.224, 1.35, 22.925], [4.724, 6.596, 22.932], [3.723, 7.89, 19.732], [9.971, 0.232, 23.224], [4.78, 6.207, 20.357], [6.472, 6.915, 24.751], [9.973, 6.918, 24.75], [4.73, 9.321, 22.739], [4.721, 4.069, 22.743], [2.973, 0.232, 23.224], [5.223, 9.315, 18.231], [2.688, 6.506, 17.186], [1.223, 1.344, 22.941], [4.799, 9.608, 20.312], [4.725, 8.066, 24.323], [6.949, 7.24, 16.635], [2.974, 9.359, 24.693], [8.224, 2.816, 24.32], [6.216, 1.892, 18.242], [7.299, 2.632, 19.802], [8.224, 4.074, 22.738], [6.478, 1.665, 24.748], [8.223, 8.066, 24.325], [9.972, 4.109, 24.695], [6.476, 0.229, 23.223], [8.053, 5.201, 15.615], [9.698, 3.039, 16.446], [10.138, 6.722, 19.099], [7.147, 9.066, 17.344], [6.608, 3.73, 13.801], [1.224, 2.818, 24.328], [10.427, 0.359, 18.86], [2.974, 5.48, 23.228], [9.968, 9.359, 24.696], [9.874, 0.036, 21.194], [1.168, 8.065, 18.845], [9.153, 7.187, 15.221], [7.348, 0.035, 12.866], [1.874, 9.438, 13.451], [6.726, 3.384, 17.037], [10.236, 6.244, 17.052], [2.241, 2.516, 20.287], [9.818, 2.858, 20.374], [3.292, 2.64, 15.467], [10.137, 0.603, 16.545], [8.427, 3.377, 14.795], [1.869, 2.665, 17.426], [4.122, 8.092, 15.67], [1.211, 7.03, 14.357], [2.468, 10.202, 18.621], [8.888, 9.219, 16.24], [2.925, 6.246, 15.335], [3.074, 8.414, 17.791], [10.003, 8.035, 20.708], [0.88, 5.027, 18.944], [1.85, 4.521, 15.45], [1.781, 4.77, 12.202], [0.616, 4.326, 17.03]]}, "structure_after_r2SCAN": {"cell_angstrom": [10.5, 10.5, 30.0], "elements": "O O O O O O O O O O Si O O Si O Si O Si Si Si O O Si O Si Si O O O O O O O O O Si Si Si Si O O O O Si Si Si Si O O O O O O Si O Si Si Si O Si Si O O O Si O O O O O O O O O Hf O O Hf O O O O Hf Hf O Hf Hf O O O O O O O Hf Hf Hf O O O Hf O O O O Hf O O O O O Hf Hf O O O O Hf O O O Hf Hf O O Hf Hf O O O Hf O Hf O O Hf Hf O Hf O Hf O O O La La O O O O O La La Zr O O O O O Zr Zr O O O O Zr", "tags": "1111110101100110011011001100011111101000000011001010110101000101010000002122121222221111211211111221122111122212122222112121221122222111112122111111111111111111111111", "positions_angstrom": [[3.002, 2.788, 11.09], [5.286, 8.958, 13.234], [9.491, 9.843, 10.995], [1.315, 0.553, 10.293], [9.872, 4.977, 11.214], [9.94, 4.082, 13.64], [4.453, 9.65, 7.01], [6.315, 10.015, 15.313], [8.537, 1.467, 6.561], [0.585, 7.822, 11.782], [3.18, 4.387, 11.47], [7.376, 3.233, 5.248], [0.946, 4.693, 7.25], [5.444, 4.845, 13.681], [6.065, 0.205, 10.895], [6.876, 3.673, 9.172], [5.668, 2.308, 6.773], [4.931, 9.433, 14.797], [1.579, 2.154, 10.556], [7.638, 4.477, 6.289], [7.48, 4.787, 10.195], [7.009, 2.141, 9.6], [7.037, 1.801, 6.034], [3.736, 7.984, 9.069], [1.724, 7.94, 12.939], [10.447, 10.31, 9.759], [4.227, 7.091, 6.662], [0.634, 2.072, 6.842], [2.06, 8.692, 7.144], [8.681, 7.218, 10.735], [4.297, 4.322, 12.628], [3.671, 5.504, 10.332], [1.514, 1.252, 14.639], [0.428, 2.61, 11.606], [8.734, 8.555, 12.998], [10.15, 5.696, 7.274], [9.51, 8.297, 11.62], [1.544, 3.213, 7.58], [5.978, 0.838, 9.421], [6.539, 0.26, 5.657], [0.088, 8.867, 8.976], [5.784, 6.479, 8.639], [7.687, 3.846, 7.787], [4.573, 2.698, 7.899], [4.903, 7.544, 12.54], [4.593, 6.762, 9.739], [0.469, 8.68, 7.394], [9.09, 5.178, 6.149], [5.299, 7.479, 11.001], [5.279, 3.87, 8.814], [3.272, 7.298, 12.746], [10.352, 9.984, 6.618], [1.778, 9.499, 15.956], [2.209, 10.308, 14.639], [9.738, 0.863, 8.749], [0.23, 4.107, 12.254], [5.798, 6.813, 7.032], [8.854, 5.684, 10.223], [4.536, 1.378, 8.855], [9.944, 0.983, 7.148], [3.575, 8.362, 7.48], [5.77, 6.393, 13.273], [6.461, 5.6, 6.203], [4.942, 1.276, 19.429], [6.073, 9.755, 6.873], [3.843, 0.163, 14.649], [9.519, 5.755, 8.767], [6.605, 8.215, 6.721], [3.15, 3.108, 7.239], [6.627, 10.364, 8.289], [1.504, 2.949, 9.167], [10.481, 7.232, 6.877], [4.804, 1.511, 22.718], [8.406, 5.532, 18.661], [1.301, 8.232, 24.108], [1.299, 9.486, 22.525], [8.435, 1.48, 14.337], [6.55, 5.648, 23.007], [4.6, 5.002, 15.077], [1.304, 6.761, 22.72], [6.55, 4.273, 24.478], [8.298, 9.488, 22.525], [10.051, 5.65, 23.008], [4.803, 2.981, 24.109], [8.381, 8.417, 18.663], [1.364, 4.273, 20.48], [8.97, 1.323, 19.667], [10.016, 5.562, 20.829], [8.301, 6.764, 22.718], [6.605, 5.463, 20.91], [7.825, 0.763, 17.834], [1.304, 4.235, 22.528], [7.07, 10.494, 20.522], [2.98, 10.393, 20.842], [7.001, 5.495, 17.213], [1.071, 9.722, 20.072], [3.114, 1.713, 18.596], [3.053, 1.833, 24.535], [3.051, 4.274, 24.486], [5.378, 5.629, 18.411], [8.297, 4.431, 20.385], [10.046, 1.835, 24.535], [3.053, 7.085, 24.536], [6.141, 8.026, 20.529], [4.483, 2.146, 17.082], [8.028, 8.7, 20.628], [3.05, 5.5, 20.821], [6.55, 9.525, 24.483], [8.302, 1.516, 22.709], [4.801, 6.763, 22.716], [3.818, 8.037, 19.519], [10.049, 0.398, 23.008], [4.857, 6.347, 20.148], [6.55, 7.082, 24.534], [10.051, 7.084, 24.534], [4.807, 9.488, 22.523], [4.798, 4.236, 22.527], [3.051, 0.399, 23.008], [5.291, 9.48, 18.012], [2.743, 6.644, 17.053], [1.3, 1.511, 22.725], [4.886, 9.771, 20.111], [4.803, 8.232, 24.107], [6.991, 7.378, 16.521], [3.051, 9.526, 24.476], [8.301, 2.982, 24.104], [6.304, 2.037, 18.028], [7.376, 2.818, 19.548], [8.301, 4.24, 22.522], [6.556, 1.832, 24.532], [8.3, 8.233, 24.109], [10.05, 4.276, 24.479], [6.553, 0.396, 23.007], [8.056, 5.379, 15.411], [9.717, 3.163, 16.408], [10.218, 6.875, 18.929], [7.224, 9.218, 17.161], [6.584, 3.74, 13.701], [1.301, 2.984, 24.112], [10.503, 0.51, 18.648], [3.052, 5.646, 23.012], [10.046, 9.526, 24.48], [9.93, 0.202, 20.976], [1.246, 8.215, 18.665], [9.24, 7.302, 15.08], [7.401, 0.104, 12.871], [1.93, 9.51, 13.241], [6.906, 3.47, 16.734], [10.301, 6.353, 16.889], [2.343, 2.696, 20.067], [9.896, 3.027, 20.168], [3.308, 2.76, 15.266], [10.209, 0.742, 16.314], [8.329, 3.446, 14.846], [1.906, 2.738, 17.2], [4.161, 8.226, 15.546], [1.256, 7.143, 14.249], [2.549, 10.358, 18.404], [8.92, 9.364, 16.014], [2.97, 6.352, 15.224], [3.136, 8.573, 17.612], [10.075, 8.201, 20.524], [0.967, 5.175, 18.756], [1.9, 4.648, 15.296], [1.75, 4.787, 12.168], [0.67, 4.436, 16.881]]}, "run_times": ["melt and quench of 2 cells with the learned potential PET-MAD, 64 runs (166 atoms): 2,901 to 5,282 s each on 4 vCPUs (AMD EPYC, Intel Xeon).", "r²SCAN relaxation, 128 runs (166 atoms): 140 to 1,942 s each on 16 vCPUs (AMD EPYC, Intel Xeon).", "HSE06 single point, 4 runs (166 atoms): 425 to 568 s each on 16 vCPUs (AMD EPYC)."]}